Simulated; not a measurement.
{"series": "A free film of monoclinic (P2₁/c) HfO2 with (111) faces, 5 layers of cations thick, at its crystal's own lattice, bare", "what_changes": "the cell, in which a larger one allows more reconstructions", "about": "These values are gathered from the members' own records, and the series may have further members that aren't given here. A pair of members is compared in the methods that have both. The methods disagree on it if two put it in opposite orders, each by more than any stated margin, and it's otherwise too close to tell if one is within that margin. Signs are counted likewise. A percentage is null where the mean size is within the margin. Agreement between methods doesn't show that they're right.", "quantities": [{"quantity": "the mean surface energy of its two faces, in J/m²", "methods_and_checks": ["Single points, in VASP unless another code is named, on r²SCAN+rVV10 structures that the learned potential PET-MAD searched, at 0 K with static nuclei. One-shot HSE06 is HSE06's energy and levels on r²SCAN+rVV10's orbitals, without self-consistency. r²SCAN+rVV10's bare surface energies, as means over Wulff shapes, against 17 measured on oxides, nearly all by calorimetry on powders: 28% off on average (our mark is 25%), and 7 are too large in size; the changes between them are 79% off (mark 50%), and 37 of 49 go the right way. This missed our marks. The measurements disagree too: monoclinic ZrO2 has 3.45 J/m² by its heat of solution (Radha et al., 2009), and 1.93 by that of adsorbing water (Drazin and Castro, 2015). r²SCAN+rVV10's shifts of the outer atoms, against 18 from diffraction on TiO2, Al2O3, MgO and ZnO: 64% off on average (our mark is 40%), and 12 are too large in size; 16 of 18 have the right sign. This missed our marks. A search with twice the effort, from another seed, found a lower form, by over 0.02 J/m², in 0 of 40 bare films that keep their phase. The largest gain was 0.00 J/m², or 0% of their mean surface energy. The records give the forms so found, but a film with no such start may have missed as much."], "members": [{"member": "1×1", "r²SCAN+rVV10": 1.73, "r²SCAN": 1.487, "PBEsol": 1.401, "LDA": 1.644, "one-shot HSE06": 1.351}, {"member": "1×2", "r²SCAN+rVV10": 1.729, "r²SCAN": 1.486, "PBEsol": 1.401, "LDA": 1.644, "one-shot HSE06": 1.35}, {"member": "2×1", "r²SCAN+rVV10": 1.73, "r²SCAN": 1.487, "PBEsol": 1.401, "LDA": 1.644, "one-shot HSE06": 1.35}], "agreement": {"margin": 0.02, "all methods": {"on_each_member's_sign": {"agree": 3, "disagree": 0}, "on_each_pair's_order": {"agree": 0, "disagree": 0, "too_close_to_tell": 3}}, "r²SCAN against r²SCAN+rVV10": {"on_each_member's_sign": {"agree": 3, "disagree": 0}, "on_each_pair's_order": {"agree": 0, "disagree": 0, "too_close_to_tell": 3}, "mean_difference": -0.243, "mean_absolute_difference_as_percent_of_the_mean_size": 14.0, "mean_absolute_difference_in_changes_between_members_as_percent_of_their_mean_size": null}, "PBEsol against r²SCAN+rVV10": {"on_each_member's_sign": {"agree": 3, "disagree": 0}, "on_each_pair's_order": {"agree": 0, "disagree": 0, "too_close_to_tell": 3}, "mean_difference": -0.329, "mean_absolute_difference_as_percent_of_the_mean_size": 19.0, "mean_absolute_difference_in_changes_between_members_as_percent_of_their_mean_size": null}, "LDA against r²SCAN+rVV10": {"on_each_member's_sign": {"agree": 3, "disagree": 0}, "on_each_pair's_order": {"agree": 0, "disagree": 0, "too_close_to_tell": 3}, "mean_difference": -0.0857, "mean_absolute_difference_as_percent_of_the_mean_size": 5.0, "mean_absolute_difference_in_changes_between_members_as_percent_of_their_mean_size": null}, "one-shot HSE06 against r²SCAN+rVV10": {"on_each_member's_sign": {"agree": 3, "disagree": 0}, "on_each_pair's_order": {"agree": 0, "disagree": 0, "too_close_to_tell": 3}, "mean_difference": -0.379, "mean_absolute_difference_as_percent_of_the_mean_size": 21.9, "mean_absolute_difference_in_changes_between_members_as_percent_of_their_mean_size": null}}}, {"quantity": "the film's energy over the compound's usual crystal, in meV per cation", "methods_and_checks": ["Single points, in VASP unless another code is named, on r²SCAN+rVV10 structures that the learned potential PET-MAD searched, at 0 K with static nuclei. One-shot HSE06 is HSE06's energy and levels on r²SCAN+rVV10's orbitals, without self-consistency. r²SCAN+rVV10's bare surface energies, as means over Wulff shapes, against 17 measured on oxides, nearly all by calorimetry on powders: 28% off on average (our mark is 25%), and 7 are too large in size; the changes between them are 79% off (mark 50%), and 37 of 49 go the right way. This missed our marks. The measurements disagree too: monoclinic ZrO2 has 3.45 J/m² by its heat of solution (Radha et al., 2009), and 1.93 by that of adsorbing water (Drazin and Castro, 2015). r²SCAN+rVV10's shifts of the outer atoms, against 18 from diffraction on TiO2, Al2O3, MgO and ZnO: 64% off on average (our mark is 40%), and 12 are too large in size; 16 of 18 have the right sign. This missed our marks. A search with twice the effort, from another seed, found a lower form, by over 0.02 J/m², in 0 of 40 bare films that keep their phase. The largest gain was 0.00 J/m², or 0% of their mean surface energy. The records give the forms so found, but a film with no such start may have missed as much."], "members": [{"member": "1×1", "r²SCAN+rVV10": 524.6, "r²SCAN": 451.0, "PBEsol": 425.0, "LDA": 498.6, "one-shot HSE06": 409.7}, {"member": "1×2", "r²SCAN+rVV10": 524.5, "r²SCAN": 450.8, "PBEsol": 424.9, "LDA": 498.7, "one-shot HSE06": 409.5}, {"member": "2×1", "r²SCAN+rVV10": 524.6, "r²SCAN": 450.9, "PBEsol": 425.0, "LDA": 498.7, "one-shot HSE06": 409.6}], "agreement": {"margin": 3.0, "all methods": {"on_each_member's_sign": {"agree": 3, "disagree": 0}, "on_each_pair's_order": {"agree": 0, "disagree": 0, "too_close_to_tell": 3}}, "r²SCAN against r²SCAN+rVV10": {"on_each_member's_sign": {"agree": 3, "disagree": 0}, "on_each_pair's_order": {"agree": 0, "disagree": 0, "too_close_to_tell": 3}, "mean_difference": -73.7, "mean_absolute_difference_as_percent_of_the_mean_size": 14.0, "mean_absolute_difference_in_changes_between_members_as_percent_of_their_mean_size": null}, "PBEsol against r²SCAN+rVV10": {"on_each_member's_sign": {"agree": 3, "disagree": 0}, "on_each_pair's_order": {"agree": 0, "disagree": 0, "too_close_to_tell": 3}, "mean_difference": -99.6, "mean_absolute_difference_as_percent_of_the_mean_size": 19.0, "mean_absolute_difference_in_changes_between_members_as_percent_of_their_mean_size": null}, "LDA against r²SCAN+rVV10": {"on_each_member's_sign": {"agree": 3, "disagree": 0}, "on_each_pair's_order": {"agree": 0, "disagree": 0, "too_close_to_tell": 3}, "mean_difference": -25.9, "mean_absolute_difference_as_percent_of_the_mean_size": 4.9, "mean_absolute_difference_in_changes_between_members_as_percent_of_their_mean_size": null}, "one-shot HSE06 against r²SCAN+rVV10": {"on_each_member's_sign": {"agree": 3, "disagree": 0}, "on_each_pair's_order": {"agree": 0, "disagree": 0, "too_close_to_tell": 3}, "mean_difference": -115.0, "mean_absolute_difference_as_percent_of_the_mean_size": 21.9, "mean_absolute_difference_in_changes_between_members_as_percent_of_their_mean_size": null}}}, {"quantity": "the film's gap, in eV", "methods_and_checks": ["Single points, in VASP unless another code is named, on r²SCAN+rVV10 structures that the learned potential PET-MAD searched, at 0 K with static nuclei. One-shot HSE06 is HSE06's energy and levels on r²SCAN+rVV10's orbitals, without self-consistency. The crystals' ionisation energies in HSE06, one-shot or self-consistent, against 9 from photoemission on oxides and GaN: 7% off on average (our mark is 10%), and 3 are too large in size; the changes between them are 71% off (mark 50%), and 24 of 27 go the right way. This missed our marks. A search with twice the effort, from another seed, found a lower form, by over 0.02 J/m², in 0 of 40 bare films that keep their phase. The largest gain was 0.00 J/m², or 0% of their mean surface energy. The records give the forms so found, but a film with no such start may have missed as much. One-shot gaps are wider than self-consistent ones by 10% in TiO2, 32% in CeO2, and within 5% of them in our other compounds that had both."], "members": [{"member": "1×1", "r²SCAN+rVV10": 4.54, "one-shot HSE06": 5.76}, {"member": "1×2", "r²SCAN+rVV10": 4.54, "one-shot HSE06": 5.76}, {"member": "2×1", "r²SCAN+rVV10": 4.55, "one-shot HSE06": 5.76}], "agreement": {"margin": 0.05, "one-shot HSE06 against r²SCAN+rVV10": {"on_each_member's_sign": {"agree": 3, "disagree": 0}, "on_each_pair's_order": {"agree": 0, "disagree": 0, "too_close_to_tell": 3}, "mean_difference": 1.22, "mean_absolute_difference_as_percent_of_the_mean_size": 26.8, "mean_absolute_difference_in_changes_between_members_as_percent_of_their_mean_size": null}}}, {"quantity": "the crystal's ionisation energy through the film's faces, as their mean, in eV", "methods_and_checks": ["Single points, in VASP unless another code is named, on r²SCAN+rVV10 structures that the learned potential PET-MAD searched, at 0 K with static nuclei. One-shot HSE06 is HSE06's energy and levels on r²SCAN+rVV10's orbitals, without self-consistency. The crystals' ionisation energies in HSE06, one-shot or self-consistent, against 9 from photoemission on oxides and GaN: 7% off on average (our mark is 10%), and 3 are too large in size; the changes between them are 71% off (mark 50%), and 24 of 27 go the right way. This missed our marks. A search with twice the effort, from another seed, found a lower form, by over 0.02 J/m², in 0 of 40 bare films that keep their phase. The largest gain was 0.00 J/m², or 0% of their mean surface energy. The records give the forms so found, but a film with no such start may have missed as much. One-shot gaps are wider than self-consistent ones by 10% in TiO2, 32% in CeO2, and within 5% of them in our other compounds that had both."], "members": [{"member": "1×1", "r²SCAN+rVV10": 7.36, "one-shot HSE06": 8.1}, {"member": "1×2", "r²SCAN+rVV10": 7.37, "one-shot HSE06": 8.1}, {"member": "2×1", "r²SCAN+rVV10": 7.36, "one-shot HSE06": 8.1}], "agreement": {"margin": 0.05, "one-shot HSE06 against r²SCAN+rVV10": {"on_each_member's_sign": {"agree": 3, "disagree": 0}, "on_each_pair's_order": {"agree": 0, "disagree": 0, "too_close_to_tell": 3}, "mean_difference": 0.737, "mean_absolute_difference_as_percent_of_the_mean_size": 10.0, "mean_absolute_difference_in_changes_between_members_as_percent_of_their_mean_size": null}}}, {"quantity": "the mean surface stress, in N/m", "methods_and_checks": ["Single points, in VASP unless another code is named, on r²SCAN+rVV10 structures that the learned potential PET-MAD searched, at 0 K with static nuclei. One-shot HSE06 is HSE06's energy and levels on r²SCAN+rVV10's orbitals, without self-consistency. It hasn't been checked against measurements. A search with twice the effort, from another seed, found a lower form, by over 0.02 J/m², in 0 of 40 bare films that keep their phase. The largest gain was 0.00 J/m², or 0% of their mean surface energy. The records give the forms so found, but a film with no such start may have missed as much."], "members": [{"member": "1×1", "r²SCAN+rVV10": 3.48}, {"member": "1×2", "r²SCAN+rVV10": 3.49}, {"member": "2×1", "r²SCAN+rVV10": 3.47}]}]}